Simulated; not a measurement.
{"formula": "Fe2Zn", "space_group": "P-3m1", "property": "phonon-limited electrical resistivity", "method": {"name": "Harmonic phonons and their coupling to each spin's electrons by linear response in PBEsol, without spin–orbit coupling, and then the Boltzmann equation with the spins held in the ground state's order, whose result our own script scales to the converged plasma energies", "program": "dft", "known_error": "It leaves out magnons and disorder of the spins, and in our tests it gave 0.24 to 0.79 times the measured resistivities of seven magnets that are ordered at 300 K, and Fe's current a polarisation of 21%, against 77% measured in a film (arXiv:2412.20531)."}, "notes": ["The mesh of phonons stands for a supercell 12 Å wide.", "The resistivity that is given without an axis is the inverse of the conductivity's mean over directions, any mean free path is a mean too, and each plasma energy a root mean square.", "Magnons and disorder of the spins are left out. They add to the resistivity and mix the two spins' currents, the more so the nearer the ordering temperature is, which isn't calculated here.", "A magnet's phonons are interpolated plainly, with no correction from the mesh for the Fermi surface, which can put λ a fifth or more off.", "These numbers are for spins that are held in order, which can itself make directions differ. If the real crystal orders only below 300 K, or not at all, then at 300 K its current isn't polarised, and any disordered moments may scatter more than the phonons do.", "It's in PBEsol since we don't run r²SCAN's linear response on magnets.", "The remaining notes are on the crystal's structure and ground state.", "r²SCAN puts the magnetic metals Cr, Fe and Co too low in energy beside many of their compounds, so one that has been made can seem unstable, most of all where that element is among its competing phases.", "r²SCAN can give a metal moments that are too large, or that the real one lacks, and can choose the wrong order."], "caution": "Some of these results are doubtful; see the notes after them.", "structure": {"cell": {"a": 4.097, "c": 2.491}, "sites": [["Fe", "2d", "1/3", "2/3", 0.3612], ["Zn", "1a", 0, 0, 0]], "relaxed_in": "r²SCAN", "starting_structure": "a calculated one from the Alexandria database"}, "values": {"resistivity_300K_microohm_cm": 8.3, "resistivity_by_axis_300K_microohm_cm": {"a": 7.8, "c": 9.7}, "current_weighted_mean_free_path_300K_nm": 14, "currents_spin_polarisation_towards_the_majority_percent": 47, "largest_size_of_that_polarisation_along_any_direction_percent": 55, "carriers_by_spin": {"majority": {"plasma_energy_eV": 4.5, "states_at_fermi_level_per_eV_per_atom": 0.35, "electron_phonon_coupling_lambda": 0.22, "transport_electron_phonon_coupling": 0.22}, "minority": {"plasma_energy_eV": 2.2, "states_at_fermi_level_per_eV_per_atom": 0.11, "electron_phonon_coupling_lambda": 0.15, "transport_electron_phonon_coupling": 0.14}}}, "ground_state": {"method": "r²SCAN", "program": "dft", "energy_above_hull_meV_per_atom": 46, "magnetic_order": "ferromagnetic"}, "notes_on_the_results": {"notes": ["The values aren't for the structure given, but for the one to which it relaxes again in PBEsol, where its volume is 4.7% smaller. The moments within its atoms' spheres are 18% below the ground state's, and its net moment is 4.11 μB per formula unit, against the ground state's 4.76.", "The current is shared between the spins by Ziman's formula, as if only phonons scattered, and no collision flipped a spin. Its polarisation is then +47% in the mean over directions, and runs from +44% to +55% with the direction.", "Any mean free path isn't scaled to the converged plasma energies, and its convergence wasn't checked. With an eighth of the points on the mesh for the Fermi surface, the resistivity differs by up to 2%. For any spin that carries much of the current, the full mesh's density of states is within 3% of the converged one. The phonons' own mesh wasn't refined. At q = (0.5, 0, 0) and q = (0.5, 0, 0.5) in the reciprocal axes of the cell that is given, where a distortion would double the primitive cell, the phonons are merely interpolated, so an instability there could be missed."]}, "run_times": {"this_property": ["PBEsol single point (3 atoms, 243 k-points, spin-polarised): 5 s on 4 vCPUs (Intel Xeon).", "PBEsol relaxation (3 atoms, 1,125 k-points, spin-polarised, 7 steps): 14 s on 4 vCPUs (Intel Xeon).", "PBEsol relaxation (3 atoms, 6,561 k-points, spin-polarised, 6 steps): 12 s on 16 vCPUs (Intel Xeon).", "PBEsol DFPT electron–phonon coupling with its ground state and Boltzmann resistivity (3 atoms, 972 k-points, 36-point q-mesh, 18,432-point fine k- and q-mesh, spin-polarised): 15 min on 60 vCPUs (Intel Xeon).", "Together these used 15 vCPU-hours."]}}